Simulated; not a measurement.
{"reaction": "PH2(NiPr2) → PH3 + iPrN=CMe2", "what": "β-Hydride elimination from NiPr2 in (diisopropylamino)phosphine, in the gas", "ligands": {"NiPr2": "diisopropylamido"}, "about": "Each species is calculated as one uncharged molecule in vacuum, in its lowest form found, whatever its form in a real solid, liquid or vapour. Molecules are chosen to fill series, and some have never been made.", "series": ["β-Hydride elimination from NiPr2 in MH2(NiPr2), in the gas", "β-Hydride elimination from X in PH2X, in the gas"], "method": {"program": "The DFT code, in Gaussian basis sets, with all electrons and scalar relativity (X2C).", "structures": "Shapes, conformers and spins were searched with the learned potential OrbMol-v2. The lowest few of each spin were then relaxed in PBE0-D3(BJ), which also gave the harmonic vibrations. That used x2c-TZVPPall on C and H, and the energies' basis on other atoms.", "energies": "Single points on those structures, each with a search for lower electronic states, in x2c-TZVPPall (quadruple zeta from K on) with added diffuse functions, and with no counterpoise correction. Open shells are unrestricted, and so is a singlet where that lowers it. Each species has the spin that is lowest in ωB97M-V, which is the main method. ωB97M(2) is a double hybrid.", "CCSD(T)": "On restricted Hartree–Fock orbitals, in x2c-TZVPPall, plus MP2's change on going to x2c-QZVPPall with added diffuse functions. Hf to Hg instead have cc-pwCVTZ-PP and cc-pwCVQZ-PP, with core potentials. The valence is correlated, with any shells just under it, and the rest is frozen. It isn't extrapolated to a complete basis.", "thermal_terms": "An ideal gas at 1 bar, of rigid rotors with PBE0-D3(BJ)'s unscaled harmonic vibrations. The entropy of modes under about 100 cm⁻¹ is damped by Grimme's formula. Only one conformer counts, so entropies and free energies of floppy molecules are rough. All the methods share these terms, and the spin–orbit shift.", "charges_and_bond_orders": "Intrinsic charges and spin populations come from the DFT code's own form of intrinsic atomic orbitals, and bond orders are Wiberg–Mayer indices in similar orbitals.", "spin_orbit_coupling": "Only degenerate radicals' first-order lowering is counted, from their PBE0 orbitals, or for a free atom from the DFT code's built-in PBE atom."}, "check_against_measurements": "This kind of step is unchecked, as the check had no such case. On 16 measured enthalpies of reductive elimination (of H2, CH4, SiH4 or a halogen, mostly from groups 13 and 14), ωB97M-V is off by a mean of 11 kJ/mol (3.7%), and passes the marks that were set beforehand.", "check_of_the_search": "Of 139 random reactions that were searched again, with 2.5 times the effort and other random starts, 0 of 263 species and 2 of 32 saddles came out over 4 kJ/mol lower. The largest fall in a barrier was 41 kJ/mol (13%). The reaction enthalpies moved by a mean of 0.1 kJ/mol (0.04%). That leaves out 1 whose repeat hadn't ended.", "products_less_reactants": {"enthalpy_at_298_K_kJ_per_mol": {"ωB97M-V": 49.3, "PBE0-D3(BJ)": 55.0, "r²SCAN-D4": 41.1, "ωB97M(2)": 48.1, "CCSD(T)": 44.8}, "agreement": "The 5 values agree on its sign. They span 14 kJ/mol, or 28% of ωB97M-V's.", "its_parts_kJ_per_mol": {"ωB97M-V electronic energy": 66.8, "spin–orbit shift": 0.0, "PBE0-D3(BJ) zero-point energy": -22.4, "heating to 298 K": 4.9}, "PBE0-D3(BJ)_entropy_at_298_K_J_per_mol_K": 172, "ωB97M-V_Gibbs_energy_at_1_bar_kJ_per_mol": {"298 K": -2, "500 K": -37, "700 K": -72}, "D3(BJ)_dispersion's_part_of_PBE0's_value_kJ_per_mol": 18.3}, "barrier": {"path": "One step, in the reactant's spin, in which a hydrogen moves from the ligand's β carbon to the centre, through a four-membered ring. No other mechanism was searched, and one may be faster.", "no_result": "The learned potential OrbMol-v2 found a saddle point, but neither PBE0-D3(BJ) nor ωB97M-V gave one from it that joins these reactants and products. That doesn't show that there is none."}, "species": [{"species": "PH2(NiPr2)", "name": "(diisopropylamino)phosphine", "formula": "C6H16NP", "spin": "singlet", "starts_relaxed": {"by the learned potential": 32, "by DFT, until clearly higher": 3}, "in_PBE0-D3(BJ)": {"bonds_to_the_centre": [{"ligand": "H", "count": 2, "distances_Å": {"P–H": 1.427}, "bond_order": 0.93, "relaxed_force_constant_N_per_m": 293, "ligand's_intrinsic_charge_e": -0.05}, {"ligand": "NiPr2", "count": 1, "distances_Å": {"P–N": 1.684}, "bond_order": 0.98, "relaxed_force_constant_N_per_m": 439, "ligand's_intrinsic_charge_e": -0.25}], "angles_degrees": {"H–P–H": [92], "H–P–N": [103]}, "centre's_charge_e": {"intrinsic": 0.35, "Bader": 1.77}, "dipole_moment_D": 1.57, "highest_filled_level_eV": -6.32, "orbital_gap_eV": 6.08, "zero_point_energy_kJ_per_mol": 559.8, "entropy_at_298_K_J_per_mol_K": 425, "strongest_harmonic_infrared_bands_[cm⁻¹,km/mol]": [[1148, 63], [1242, 92], [2330, 103], [2340, 115], [3130, 146]], "atoms_Å": "P 0.000 0.000 0.000; H 0.069 0.837 -1.154; H 1.385 -0.326 -0.093; C -0.584 -1.235 -3.059; C -0.376 -2.089 -1.817; C 1.036 -2.651 -1.762; N -0.746 -1.390 -0.588; C -1.866 -1.925 0.184; C -3.178 -1.879 -0.590; C -1.582 -3.321 0.723; H -1.609 -0.863 -3.108; H -0.384 -1.817 -3.961; H 0.090 -0.376 -3.063; H -1.058 -2.940 -1.893; H 1.168 -3.287 -0.886; H 1.245 -3.244 -2.655; H 1.777 -1.851 -1.717; H -1.968 -1.256 1.043; H -3.395 -0.862 -0.918; H -3.148 -2.523 -1.472; H -4.003 -2.223 0.037; H -2.408 -3.664 1.350; H -0.671 -3.323 1.323; H -1.461 -4.048 -0.084"}}, {"species": "PH3", "name": "phosphine", "formula": "H3P", "spin": "singlet", "starts_relaxed": {"by the learned potential": 16, "by DFT, until clearly higher": 3}, "in_PBE0-D3(BJ)": {"bonds_to_the_centre": [{"ligand": "H", "count": 3, "distances_Å": {"P–H": 1.419}, "bond_order": 1.0, "relaxed_force_constant_N_per_m": 334, "ligand's_intrinsic_charge_e": 0.01}], "angles_degrees": {"H–P–H": [93]}, "centre's_charge_e": {"intrinsic": -0.03, "Bader": 1.5}, "dipole_moment_D": 0.63, "highest_filled_level_eV": -7.89, "orbital_gap_eV": 7.65, "zero_point_energy_kJ_per_mol": 62.8, "entropy_at_298_K_J_per_mol_K": 210, "strongest_harmonic_infrared_bands_[cm⁻¹,km/mol]": [[1002, 17], [1131, 22], [2407, 29], [2418, 100]], "atoms_Å": "P 0.000 0.000 0.000; H 1.240 -0.593 -0.353; H 0.581 1.280 0.195; H 0.134 -0.353 1.368"}}, {"species": "iPrN=CMe2", "name": "N-isopropyl-2-propanimine", "formula": "C6H13N", "smiles": "CC(C)=NC(C)C", "spin": "singlet"}], "run_times": ["search over shapes, conformers and spins, with the learned potential OrbMol-v2, 3 runs (4 to 24 atoms): 12 to 94 s each on 4 vCPUs (AMD EPYC).", "PBE0-D3(BJ) relaxations and vibrations, in the DFT code, 2 runs (20 to 24 atoms): 37 to 178 s each on 8 vCPUs (AMD EPYC).", "single points in four functionals, with PBE0's charges and bond orders, in the DFT code, 2 runs (20 to 24 atoms): 65 to 278 s each on 8 vCPUs (AMD EPYC, Intel Xeon).", "PBE0-D3(BJ) relaxations and vibrations, in the DFT code (4 atoms): 8 s on 4 vCPUs (AMD EPYC).", "single points in four functionals, with PBE0's charges and bond orders, in the DFT code (4 atoms): 10 s on 4 vCPUs (AMD EPYC).", "CCSD(T) in a triple-zeta basis, and MP2 in a quadruple-zeta one, in the DFT code (24 atoms): 393 s on 32 vCPUs (AMD EPYC).", "CCSD(T) in a triple-zeta basis, and MP2 in a quadruple-zeta one, in the DFT code (4 atoms): 3 s on 4 vCPUs (AMD EPYC).", "CCSD(T) in a triple-zeta basis, and MP2 in a quadruple-zeta one, in the DFT code (20 atoms): 142 s on 16 vCPUs (AMD EPYC).", "search for the saddle point, with the learned potential OrbMol-v2 (24 atoms): 494 s on 4 vCPUs (AMD EPYC).", "PBE0-D3(BJ) saddle search and vibrations, in the DFT code (24 atoms): 242 s on 8 vCPUs (Intel Xeon).", "ωB97M-V saddle search, relaxations and vibrations, in the DFT code (24 atoms): 714 s on 16 vCPUs (AMD EPYC)."]}